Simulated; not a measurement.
{"material": "amorphous La₅₈Hf₃₆Si₆ oxide", "family": "amorphous high-κ oxides", "design": {"base": "La", "second": "Hf", "second_percent": 36, "third": "Si", "third_percent": 6, "fourth": null, "fourth_percent": 0, "nitrogen": 0}, "nominal_atomic_percent": {"Hf": 13.28, "La": 21.4, "O": 63.1, "Si": 2.21}, "method": "One cell of this glass, which learned potentials quenched from the melt and DFT then relaxed. One cell's values scatter about the glass's. Springs kept the hot anions from pairing. So fast a quench leaves more disorder than a real glass has, and the composition may really crystallise or unmix. VASP then calculated the cells in r²SCAN+rVV10 at one k-point, without spin. A cell counts as relaxed if no force is over 0.15 eV/Å. A learned potential proposes how the ions follow a strain or a field, and directions in which it slides are pinned. That can leave one cell's modulus a fifth too high. The moduli are Voigt's averages, an upper bound. Neighbours are counted within 1.32 times the cation's usual distance to its three nearest anions, and their means are over the cations. The mean bond length averages each kind of bond's median. The formation energy is from the elements' crystals and molecules, whose runs had their own cutoff and k-meshes, with no correction. The electrons' responses are plain r²SCAN's. The spectrum is of independent electrons on a finer mesh, with the empty bands raised by HSE06's shift. Tauc's line is fitted where α is 30,000 to 200,000 per cm, and no gap is given where it ends well below the cells' lowest transitions. The index is at 633 nm, from ε∞ in a finite field, with that spectrum's dispersion.", "check_against_measurements": {"summary": "Against measurements on dense films and bulk glasses of oxides and oxynitrides, this method's mean error, and its root-mean-square error in a change, were: density 1% low and 5% (45 cases); Young's modulus 18% low and 21% (29 cases); index 1% high and 3% (34 cases); dielectric constant κ 3% low and 37% (76 cases); Tauc gap 13% low and 23% (31 cases, and 1 with no value). Over amorphous materials of all sorts, they were 1% high and 2% for 50 bond lengths, and 1% high and 13% for 53 coordination numbers. No formation energy or thermal conductivity was compared.", "properties": {"density": {"bar": "met", "least_change_taken_as_resolved": "12%"}, "Young's modulus": {"bar": "missed, with an error in a change of 21% (23% among films), against a bar of 11% and 64% for predicting no change", "least_change_taken_as_resolved": "26%"}, "refractive index": {"bar": "missed, with an error in a change of 4.1% among films, against a bar of 3.5% and 19% for predicting no change", "least_change_taken_as_resolved": "7%"}, "dielectric constant κ": {"bar": "missed, with an error in a change of 37% (45% among films), against a bar of 15% and 90% for predicting no change", "least_change_taken_as_resolved": "57%"}, "Tauc gap": {"bar": "missed, with an error in a change of 23%, against a bar of 9% and 39% for predicting no change", "least_change_taken_as_resolved": "26%"}, "mean bond length": {"bar": "missed, with an error in a change of 2.7% among films, against a bar of 2% and 22% for predicting no change", "least_change_taken_as_resolved": "4%"}, "mean coordination number": {"bar": "missed, with an error in a change of 13% (15% among films), against a bar of 10% and 69% for predicting no change", "least_change_taken_as_resolved": "17%"}}}, "known_limit": "In the comparison with measurements, five of nine films with much La or Zr had a calculated κ of 1.6 to 1.8 times the measured one, though two of LaLuO₃ had a third too little. So a rise in κ that comes from adding either may not be real.", "atoms_in_the_cell": {"Hf": 13, "La": 22, "O": 63, "Si": 2}, "density_g_per_cm3": 6.788, "youngs_modulus_gpa": 74.893, "mean_coordination": 6.189, "mean_bond_length_angstrom": 2.323, "formation_energy_ev_per_atom": -3.678, "static_dielectric_constant": 21.819, "refractive_index": 2.0, "tauc_gap_ev": 5.409, "bulk_modulus_gpa": 79.151, "shear_modulus_gpa": 27.897, "electronic_dielectric_constant": 3.888, "hse06_gap_between_levels_at_gamma_ev": 5.167, "failures": [], "structure_from_the_learned_potential": {"cubic_cell_side_angstrom": 11.68, "positions_angstrom": {"Hf": [[2.132, 8.738, 9.016], [5.889, 5.454, 1.314], [9.914, 8.643, 10.812], [0.631, 10.21, 6.363], [1.213, 7.248, 4.35], [5.739, 1.524, 5.391], [11.144, 6.001, 1.775], [0.574, 5.898, 9.604], [6.934, 7.348, 6.684], [11.278, 9.414, 1.926], [3.295, 3.213, 9.389], [6.552, 4.395, 7.787], [10.026, 2.719, 9.324]], "La": [[5.982, 7.977, 10.296], [4.601, 2.389, 2.271], [3.099, 10.771, 3.397], [8.666, 3.31, 2.705], [11.651, 0.824, 3.263], [4.797, 7.478, 3.921], [4.278, 11.613, 10.656], [2.509, 1.563, 6.513], [2.709, 6.241, 0.453], [4.834, 10.041, 6.999], [9.959, 8.385, 7.495], [6.57, 2.944, 10.763], [8.662, 6.763, 3.845], [1.826, 4.072, 3.818], [3.532, 6.025, 7.143], [8.745, 0.137, 0.504], [8.365, 10.682, 4.6], [0.064, 11.443, 9.694], [0.214, 2.958, 0.502], [8.912, 5.549, 10.642], [7.723, 11.363, 8.527], [10.421, 4.697, 6.3]], "O": [[9.16, 5.619, 1.704], [11.1, 7.698, 3.197], [1.475, 6.166, 2.437], [4.652, 0.061, 1.609], [11.636, 5.313, 11.632], [1.557, 7.497, 10.558], [4.968, 7.889, 6.17], [10.516, 7.162, 9.598], [6.173, 2.604, 6.968], [6.964, 0.731, 10.755], [5.558, 10.655, 9.053], [6.856, 11.614, 6.153], [10.622, 10.34, 0.12], [6.571, 6.207, 2.98], [8.992, 4.525, 4.501], [2.915, 6.132, 4.907], [2.133, 4.63, 10.293], [9.455, 3.291, 11.193], [5.027, 4.216, 9.033], [4.226, 0.103, 5.488], [0.412, 8.319, 5.797], [11.342, 4.079, 2.469], [5.647, 9.833, 0.177], [0.191, 2.113, 10.002], [4.275, 2.408, 11.09], [7.341, 8.361, 4.825], [7.34, 9.036, 7.65], [8.127, 3.729, 8.91], [1.363, 11.412, 4.92], [0.121, 0.503, 7.191], [10.037, 2.449, 7.214], [0.307, 5.498, 4.938], [8.876, 6.62, 6.309], [4.079, 4.698, 1.839], [10.145, 10.141, 6.112], [6.579, 3.472, 1.405], [10.014, 10.553, 2.844], [5.969, 5.498, 6.253], [4.005, 7.998, 8.835], [2.489, 9.949, 7.208], [2.245, 10.36, 10.182], [9.541, 0.81, 9.649], [1.462, 6.764, 8.045], [10.0, 0.962, 5.012], [2.739, 3.738, 7.495], [4.824, 7.014, 0.535], [7.029, 6.376, 8.53], [6.686, 1.875, 3.727], [10.87, 4.624, 8.813], [10.971, 7.813, 0.674], [10.115, 1.601, 1.661], [5.138, 9.558, 2.879], [1.812, 2.192, 2.286], [9.403, 9.871, 9.337], [3.944, 2.559, 4.583], [8.198, 7.907, 11.22], [6.726, 5.393, 11.179], [3.139, 1.314, 8.772], [2.625, 8.591, 3.769], [1.105, 10.625, 2.12], [0.256, 9.523, 8.363], [7.25, 10.943, 2.079], [0.367, 2.485, 5.451]], "Si": [[10.919, 1.523, 6.225], [5.754, 10.467, 1.666]]}}, "structure_relaxed_by_dft": {"cubic_cell_side_angstrom": 11.636, "positions_angstrom": {"Hf": [[2.134, 8.698, 8.973], [5.883, 5.449, 1.307], [9.914, 8.622, 10.768], [0.606, 10.181, 6.353], [1.164, 7.215, 4.348], [5.712, 1.523, 5.336], [11.082, 5.981, 1.77], [0.583, 5.874, 9.574], [6.9, 7.313, 6.644], [11.273, 9.4, 1.913], [3.254, 3.189, 9.37], [6.538, 4.372, 7.729], [9.994, 2.71, 9.304]], "La": [[5.985, 7.944, 10.245], [4.544, 2.387, 2.218], [3.094, 10.708, 3.404], [8.654, 3.293, 2.659], [11.618, 0.845, 3.234], [4.729, 7.369, 3.879], [4.281, 11.559, 10.627], [2.506, 1.519, 6.51], [2.699, 6.261, 0.485], [4.83, 9.996, 6.957], [9.914, 8.35, 7.46], [6.537, 2.947, 10.706], [8.648, 6.745, 3.84], [1.821, 4.053, 3.854], [3.532, 5.986, 7.148], [8.726, 0.139, 0.466], [8.322, 10.678, 4.55], [0.124, 11.42, 9.672], [0.262, 2.982, 0.498], [8.878, 5.537, 10.586], [7.712, 11.317, 8.474], [10.343, 4.659, 6.288]], "O": [[9.097, 5.603, 1.667], [11.031, 7.675, 3.185], [1.443, 6.122, 2.448], [4.649, 0.039, 1.633], [11.57, 5.303, 11.583], [1.543, 7.477, 10.528], [4.94, 7.851, 6.117], [10.487, 7.134, 9.556], [6.142, 2.583, 6.926], [6.924, 0.733, 10.695], [5.53, 10.614, 9.012], [6.816, 11.565, 6.13], [10.632, 10.321, 0.114], [6.562, 6.223, 2.96], [8.943, 4.501, 4.475], [2.869, 6.102, 4.92], [2.13, 4.626, 10.29], [9.379, 3.269, 11.16], [4.99, 4.169, 8.964], [4.195, 0.096, 5.442], [0.35, 8.298, 5.785], [11.262, 4.055, 2.469], [5.632, 9.779, 0.179], [0.226, 2.132, 9.963], [4.237, 2.403, 11.072], [7.388, 8.373, 4.853], [7.277, 8.967, 7.679], [8.097, 3.696, 8.856], [1.335, 11.367, 4.896], [0.133, 0.515, 7.177], [9.972, 2.42, 7.198], [0.26, 5.48, 4.927], [8.843, 6.566, 6.314], [4.074, 4.735, 1.895], [10.077, 10.158, 6.144], [6.541, 3.466, 1.377], [10.013, 10.529, 2.84], [5.95, 5.473, 6.185], [4.003, 7.937, 8.795], [2.476, 9.912, 7.172], [2.262, 10.308, 10.163], [9.526, 0.802, 9.642], [1.464, 6.759, 8.015], [9.965, 0.975, 4.972], [2.688, 3.715, 7.48], [4.804, 7.02, 0.574], [6.993, 6.325, 8.486], [6.695, 1.823, 3.685], [10.823, 4.603, 8.79], [10.969, 7.787, 0.671], [10.103, 1.585, 1.62], [5.133, 9.48, 2.893], [1.862, 2.231, 2.249], [9.366, 9.838, 9.304], [3.933, 2.546, 4.559], [8.192, 7.897, 11.185], [6.671, 5.411, 11.103], [3.096, 1.285, 8.763], [2.572, 8.524, 3.69], [1.129, 10.637, 2.094], [0.263, 9.488, 8.354], [7.255, 10.859, 2.068], [0.378, 2.488, 5.438]], "Si": [[10.878, 1.522, 6.199], [5.746, 10.392, 1.678]]}}, "run_times": ["melt and quench on the learned potential PET-MAD-S 1.6 (with VASP's single points, to correct its pressure), 6 runs (98 to 103 atoms): 9,522 to 21,908 s each on 4 vCPUs (AMD EPYC).", "r²SCAN+rVV10 relaxation in VASP, 6 runs (98 to 103 atoms): 723 to 6,860 s each on 16 vCPUs (AMD EPYC).", "r²SCAN response to a field in VASP, 4 runs (98 to 103 atoms): 1,515 to 4,076 s each on 16 vCPUs (AMD EPYC, Intel Xeon).", "r²SCAN+rVV10 force constants in VASP, 4 runs (98 to 103 atoms): 2,020 to 4,034 s each on 16 vCPUs (AMD EPYC).", "r²SCAN+rVV10 elastic constants in VASP, 5 runs (98 to 103 atoms): 1,811 to 5,356 s each on 16 vCPUs (AMD EPYC, Intel Xeon).", "HSE06 levels in VASP, 4 runs (98 to 103 atoms): 492 to 746 s each on 16 vCPUs (AMD EPYC).", "r²SCAN optical spectrum in VASP, 4 runs (98 to 103 atoms): 1,123 to 1,814 s each on 16 vCPUs (AMD EPYC).", "r²SCAN+rVV10 elastic constants in VASP, with no result: 3,551 s on 16 vCPUs (AMD EPYC)."]}